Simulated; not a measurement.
{"formula": "KLiPb2Br6", "space_group": "R3", "property": "effective masses", "method": {"name": "r²SCAN+rVV10 without spin–orbit coupling or phonons, as the bare bands' conductivity masses, averaged over each edge's carriers at 300 K", "program": "The DFT code and BoltzTraP2 26.3.1", "known_error": "Without spin–orbit coupling, masses in compounds of Tl, Pb, Bi, Po or At can be far off, and in our tests on two lead chalcogenides were about four times the measured ones or more."}, "notes": ["A carrier's mass is the harmonic mean over directions.", "The distance to the next band is the least at one k-point, among the states within 0.1 eV of the edge.", "Spin–orbit coupling on its heavy atoms can change the masses markedly.", "Coordinates of k are in the reciprocal axes of the conventional cell.", "The remaining notes are on the crystal's structure and ground state.", "Without spin–orbit coupling, the gap in r²SCAN+rVV10 of a halide of Tl or Pb is typically about 10% too narrow.", "With spin–orbit coupling a gap in r²SCAN+rVV10 is usually too narrow, so it needn't be nearer the real one than the gap without."], "values": {"electron_mass_mₑ": 0.96, "electron_masses_by_direction_mₑ": {"in the ab plane": 1.1, "along c": 0.79}, "electron_density_of_states_mass_mₑ": 3.5, "effective_density_of_conduction_states_at_300_K_per_cm3": 1.6e+20, "conduction_bottom_at": "near k = (0.25, −0.2, 0.48)", "distance_to_the_next_conduction_band_eV": 0.05, "hole_mass_mₑ": 0.76, "hole_masses_by_direction_mₑ": {"in the ab plane": 0.75, "along c": 0.77}, "hole_density_of_states_mass_mₑ": 0.72, "effective_density_of_valence_states_at_300_K_per_cm3": 1.5e+19, "valence_top_at": "Γ", "distance_to_the_next_valence_band_eV": 0.69}, "structure": {"cell": {"a": 7.549, "c": 20.237}, "sites": [["K", "3a", 0, 0, 0], ["Li", "3a", 0, 0, 0.4875], ["Pb", "3a", 0, 0, 0.2928], ["Pb", "3a", 0, 0, 0.8036], ["Br", "9b", 0.0086, 0.363, 0.2262], ["Br", "9b", 0.0221, 0.7255, 0.3988]], "relaxed_in": "r²SCAN+rVV10", "starting_structure": "a calculated one from the Alexandria database"}, "ground_state": {"method": "r²SCAN+rVV10", "program": "dft", "energy_above_hull_meV_per_atom": 63, "magnetic_order": "none"}, "run_times": {"this_property": ["r²SCAN+rVV10 single point with band energies, 2 runs (10 atoms, 3×3×3 k-mesh): 11 s (bands at 1 k-point) and 24 s (bands at 35 k-points) on 4 vCPUs (Intel Xeon).", "r²SCAN+rVV10 single point with band energies, 5 runs (10 atoms, 3×3×3 k-mesh): from 6 s (bands at 79 k-points) to 24 s (bands at 267 k-points) on 16 vCPUs, summing to 59 s.", "BoltzTraP2, band interpolation and Boltzmann transport (10 atoms, 4 bands, 614 irreducible k-points): 23 s on 4 vCPUs (AMD EPYC).", "Together these used 20 vCPU-minutes."]}}